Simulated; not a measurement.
{"material": "amorphous SiO₂/largely crystalline HfO₂ with an oxide layer of 75% Tl and 25% La", "family": "dipole layers between amorphous silica and largely crystalline hafnia", "design": {"dopant": "Tl", "codopant": "La", "share": 25}, "added_cations_1e14_per_cm2": {"La": 1.81, "Tl": 5.44}, "method": "Learned potentials made this structure. NEP89 quenched the two films, and PET-MAD relaxed them, and then, with every mass set to 25 u, melted the middle of the stack at 5000 K, held it at 3200 K for 4.5 ps, cooled it to 1400 K in 9 ps and then to 100 K, and relaxed it. r²SCAN at 500 eV (PAW, Γ point, dipole correction) then relaxed it for up to 12 steps, towards 0.12 eV/Å. Atoms tagged 0 stayed where the potentials put them, and those tagged 2 moved as one body. The undoped stacks' and crystalline oxides' values were calculated beforehand in the DFT code, with the same PAW files. A threshold shift is the vacuum step of a blank, which is the same stack with a layer of HfO₂, less this stack's.", "check_against_measurements": "This method missed its check: for six elements, differences between mean shifts were 0.32 V off, where 0.25 was allowed and predicting no change gives 0.44. That supports a large change's direction, and not its size. The other quantities are unchecked. No measured shift was compared for Tl.", "limits": "There is no silicon channel, gate metal or fixed charge, and the layer was put at the interface by hand. The potentials have no explicit long-range electrostatics. PET-MAD's energies favour large dipoles more than r²SCAN's do, so it probably exaggerates differences between layers. The slab's free faces can set its gap. The melt's height is fixed by an assumed volume for each oxide, which the added thickness mostly repeats.", "note": "This is one small glass. Its step scatters from glass to glass by 0.6 to 1.2 V, depending on the layer, so only the mean of many is a prediction. A state's shares are as the DFT code divides it among the atoms, and another division would give other shares.", "zero_of_the_shifts": "The blank only adds HfO₂ to HfO₂, which should shift nothing, yet its vacuum step lies 0.26 ± 0.05 V from that of the stack with no layer, for an unknown cause. So the zero of these shifts is unsure by about that much, and those from the blank were mostly more negative than the measured ones.", "threshold_shift_of_all_cells_V": {"mean": -1.09, "standard_error": 0.087, "cells": 125, "mean_from_the_stack_with_no_layer": -0.82}, "r2SCAN": {"vacuum_step_hafnia_less_silica_eV": -1.393, "slab_gap_eV": 3.64, "highest_filled_state_shares": {"O": 0.62, "Si": 0.03, "Hf": 0.01, "Tl": 0.33, "La": 0.02}, "lowest_empty_state_shares": {"O": 0.37, "Si": 0.01, "Hf": 0.05, "Tl": 0.48, "La": 0.08}, "threshold_shift_V": -0.177, "largest_force_left_eV_per_angstrom": 1.016, "dopants": {"La": {"effective_coordination_number": 5.02, "oxygen_bond_angstrom": 2.409, "share_of_its_oxygens_on_Si": 0.22, "share_of_its_oxygens_on_Hf": 0.78}, "Tl": {"effective_coordination_number": 3.06, "oxygen_bond_angstrom": 2.55, "share_of_its_oxygens_on_Si": 0.56, "share_of_its_oxygens_on_Hf": 0.56}}, "Si_O_Si_bridges": 43, "oxygens_on_one_Si": 10, "O_O_bonds": 0}, "structure_from_the_learned_potentials": {"cell_angstrom": [10.5, 10.5, 29.0], "elements": "O Si Si O O Si Si O O Si O O O O O O Si Si O O O O O Si O O O O O Si O O Si Si Si O O O O O Si O Si O O Si O Si O O O O O O Si Si Si O Si O Si O O O O O Si Si Si O O O O O O O Hf O O Hf Hf O Hf O Hf O O Hf O O O Hf O O Hf O Hf O O Hf O O O O Hf O O O Hf Hf O O O Hf O Hf O Hf O O O Hf O Hf O Hf O O O Hf O O Hf O O Hf O Hf O O O Hf O O Tl O Tl O O Tl O Tl La Tl O La Tl O", "tags": "01110110100100100000110011110000010110001101001101000110001101001101100012212112121121211212222111121122221221122221211121122112121112212211212211111111111111", "positions_angstrom": [[3.617, 1.126, 7.33], [2.094, 0.82, 13.451], [7.254, 0.839, 11.512], [7.823, 0.789, 9.999], [2.63, 7.328, 5.504], [7.05, 6.469, 11.675], [1.285, 1.726, 10.704], [6.095, 4.151, 5.741], [7.084, 4.889, 12.097], [1.507, 3.139, 6.126], [9.418, 0.23, 5.958], [2.001, 8.119, 9.984], [2.141, 4.634, 5.887], [0.182, 6.115, 5.95], [6.163, 3.143, 10.16], [10.441, 2.784, 5.794], [6.279, 2.517, 5.931], [1.749, 6.162, 6.28], [7.219, 9.412, 6.809], [8.988, 1.961, 7.88], [1.287, 0.752, 12.017], [1.116, 3.257, 11.071], [2.459, 2.173, 5.23], [8.832, 9.543, 6.91], [8.649, 4.222, 10.15], [4.518, 8.932, 10.964], [0.09, 5.834, 10.942], [2.502, 2.292, 13.829], [9.32, 8.074, 6.514], [2.61, 7.685, 8.599], [4.846, 8.746, 6.27], [6.202, 2.205, 7.53], [6.778, 5.261, 6.731], [7.298, 9.008, 13.437], [9.443, 6.507, 6.886], [10.493, 1.16, 9.908], [7.728, 2.347, 12.002], [1.699, 2.822, 7.721], [9.465, 6.393, 8.517], [7.808, 2.2, 5.479], [5.009, 3.656, 16.804], [5.613, 6.662, 10.962], [3.26, 8.761, 6.047], [4.204, 2.258, 16.93], [5.09, 1.649, 5.214], [9.194, 1.832, 6.256], [2.666, 1.605, 9.788], [4.729, 9.92, 12.257], [9.324, 9.931, 8.409], [8.174, 6.78, 10.582], [3.969, 6.852, 8.913], [2.619, 8.9, 7.525], [6.53, 4.688, 8.231], [5.629, 0.684, 11.676], [7.424, 3.659, 11.07], [3.077, 2.262, 8.357], [6.088, 8.315, 7.177], [6.265, 6.781, 6.686], [9.309, 5.759, 10.003], [3.389, 10.326, 13.068], [3.602, 1.123, 5.7], [4.018, 4.558, 17.887], [8.343, 5.433, 6.386], [1.749, 6.509, 7.887], [7.901, 10.117, 12.37], [7.362, 7.433, 12.925], [5.746, 3.326, 8.608], [9.163, 0.884, 9.085], [4.98, 7.735, 9.932], [5.972, 8.356, 8.809], [3.092, 10.142, 5.197], [4.138, 3.494, 8.458], [9.524, 9.716, 20.061], [0.414, 7.915, 21.78], [0.463, 9.666, 23.734], [1.43, 2.902, 16.377], [1.828, 9.664, 22.26], [5.674, 9.258, 13.422], [1.489, 7.627, 17.978], [7.077, 2.658, 22.278], [0.364, 7.995, 19.639], [5.666, 0.912, 21.79], [2.603, 2.789, 18.156], [0.585, 6.475, 14.99], [9.669, 4.408, 23.37], [1.597, 0.975, 17.988], [8.521, 9.662, 23.8], [0.038, 4.388, 19.718], [1.593, 6.242, 20.19], [8.189, 4.407, 21.991], [6.928, 0.865, 18.206], [7.077, 6.158, 22.278], [3.264, 9.662, 23.794], [8.523, 6.162, 23.8], [1.828, 2.663, 22.257], [4.45, 9.798, 19.314], [5.338, 7.95, 19.561], [8.095, 9.071, 14.806], [9.193, 2.498, 16.318], [7.08, 9.66, 22.274], [9.018, 4.461, 18.237], [5.206, 4.354, 15.411], [5.707, 2.658, 23.75], [5.662, 4.407, 21.792], [1.827, 6.164, 22.26], [2.943, 7.915, 21.976], [1.402, 4.591, 18.218], [8.192, 7.91, 21.986], [9.667, 7.91, 23.37], [5.443, 4.351, 19.696], [6.891, 8.049, 18.234], [5.663, 7.903, 21.791], [8.522, 2.657, 23.803], [9.669, 0.911, 23.369], [5.708, 6.156, 23.75], [0.369, 1.298, 16.316], [0.412, 4.413, 21.778], [5.491, 0.944, 19.706], [1.555, 9.649, 20.142], [9.626, 6.276, 19.824], [0.464, 2.664, 23.735], [8.179, 2.537, 18.122], [4.237, 2.562, 19.594], [4.41, 4.412, 23.372], [5.707, 9.66, 23.741], [2.824, 6.217, 18.555], [8.591, 6.307, 16.375], [2.946, 0.912, 21.974], [1.542, 2.677, 20.047], [4.411, 7.911, 23.372], [9.566, 2.478, 19.601], [6.808, 9.684, 20.212], [0.359, 0.778, 19.666], [2.942, 4.416, 21.976], [0.463, 6.162, 23.736], [8.119, 9.687, 18.654], [0.417, 0.918, 21.778], [4.412, 0.91, 23.37], [4.261, 7.471, 17.907], [6.818, 5.952, 19.862], [8.194, 0.91, 21.983], [8.236, 6.422, 18.347], [3.265, 2.663, 23.786], [3.265, 6.165, 23.791], [2.486, 5.285, 10.771], [6.823, 2.741, 20.132], [10.428, 4.063, 12.767], [6.378, 3.733, 17.77], [9.587, 0.484, 17.819], [5.917, 6.757, 15.544], [9.409, 8.152, 18.072], [0.364, 8.412, 11.555], [10.339, 4.696, 16.028], [3.43, 9.544, 16.915], [1.088, 0.235, 14.699], [10.062, 8.172, 15.68], [4.418, 3.451, 13.194], [4.274, 6.101, 20.013]]}, "structure_after_r2SCAN": {"cell_angstrom": [10.5, 10.5, 29.0], "elements": "O Si Si O O Si Si O O Si O O O O O O Si Si O O O O O Si O O O O O Si O O Si Si Si O O O O O Si O Si O O Si O Si O O O O O O Si Si Si O Si O Si O O O O O Si Si Si O O O O O O O Hf O O Hf Hf O Hf O Hf O O Hf O O O Hf O O Hf O Hf O O Hf O O O O Hf O O O Hf Hf O O O Hf O Hf O Hf O O O Hf O Hf O Hf O O O Hf O O Hf O O Hf O Hf O O O Hf O O Tl O Tl O O Tl O Tl La Tl O La Tl O", "tags": "01110110100100100000110011110000010110001101001101000110001101001101100012212112121121211212222111121122221221122221211121122112121112212211212211111111111111", "positions_angstrom": [[3.617, 1.126, 7.33], [2.204, 0.605, 13.397], [7.36, 0.814, 11.455], [7.856, 0.829, 9.936], [2.63, 7.328, 5.504], [7.09, 6.397, 11.617], [1.322, 1.683, 10.751], [6.095, 4.151, 5.741], [7.111, 4.83, 12.082], [1.507, 3.139, 6.126], [9.418, 0.23, 5.958], [2.035, 8.174, 9.981], [2.141, 4.634, 5.887], [0.182, 6.115, 5.95], [6.183, 3.132, 10.156], [10.441, 2.784, 5.794], [6.279, 2.517, 5.931], [1.749, 6.162, 6.28], [7.219, 9.412, 6.809], [8.988, 1.961, 7.88], [1.395, 0.605, 11.988], [1.161, 3.154, 11.294], [2.459, 2.173, 5.23], [8.832, 9.543, 6.91], [8.702, 4.183, 10.135], [4.646, 8.799, 11.046], [0.219, 5.768, 10.848], [2.364, 2.075, 14.028], [9.32, 8.074, 6.514], [2.61, 7.685, 8.599], [4.846, 8.746, 6.27], [6.202, 2.205, 7.53], [6.778, 5.261, 6.731], [7.479, 8.977, 13.339], [9.443, 6.507, 6.886], [10.518, 1.174, 9.935], [7.796, 2.318, 11.982], [1.699, 2.822, 7.721], [9.465, 6.393, 8.517], [7.808, 2.2, 5.479], [6.46, 3.671, 16.68], [5.698, 6.517, 10.819], [3.26, 8.761, 6.047], [5.698, 2.263, 16.975], [5.09, 1.649, 5.214], [9.194, 1.832, 6.256], [2.674, 1.622, 9.794], [4.926, 9.872, 12.24], [9.324, 9.931, 8.409], [8.295, 6.725, 10.63], [3.969, 6.852, 8.913], [2.619, 8.9, 7.525], [6.53, 4.688, 8.231], [5.748, 0.631, 11.589], [7.466, 3.62, 11.04], [3.077, 2.262, 8.357], [6.088, 8.315, 7.177], [6.265, 6.781, 6.686], [9.391, 5.71, 9.981], [3.605, 10.36, 13.003], [3.602, 1.123, 5.7], [5.453, 4.696, 17.632], [8.343, 5.433, 6.386], [1.749, 6.509, 7.887], [8.046, 10.078, 12.252], [7.32, 7.414, 12.83], [5.746, 3.326, 8.608], [9.215, 0.89, 9.069], [5.022, 7.668, 9.916], [5.972, 8.356, 8.809], [3.092, 10.142, 5.197], [4.138, 3.494, 8.458], [10.988, 9.906, 19.831], [1.897, 8.136, 21.576], [1.945, 9.887, 23.531], [3.006, 3.167, 16.183], [3.311, 9.886, 22.056], [5.883, 9.348, 13.464], [2.959, 7.747, 17.771], [8.56, 2.879, 22.075], [1.844, 8.218, 19.393], [7.149, 1.134, 21.586], [4.013, 2.968, 18.003], [1.291, 6.628, 14.3], [11.152, 4.63, 23.167], [2.947, 1.218, 17.758], [10.004, 9.883, 23.596], [1.494, 4.643, 19.555], [3.062, 6.451, 19.998], [9.671, 4.629, 21.788], [8.354, 1.101, 18.018], [8.56, 6.38, 22.074], [4.747, 9.884, 23.591], [10.006, 6.383, 23.596], [3.311, 2.885, 22.054], [5.886, 10.025, 19.133], [6.78, 8.197, 19.376], [8.446, 8.916, 14.597], [10.693, 2.876, 16.169], [8.563, 9.881, 22.07], [10.465, 4.699, 18.127], [6.568, 4.126, 15.19], [7.19, 2.879, 23.547], [7.144, 4.628, 21.588], [3.31, 6.386, 22.056], [4.426, 8.136, 21.772], [2.839, 4.804, 18.049], [9.675, 8.131, 21.783], [11.15, 8.132, 23.166], [6.898, 4.55, 19.523], [8.32, 8.285, 18.053], [7.146, 8.125, 21.588], [10.005, 2.879, 23.6], [11.152, 1.132, 23.165], [7.191, 6.377, 23.547], [1.739, 1.617, 16.037], [1.895, 4.634, 21.575], [6.916, 1.172, 19.487], [3.013, 9.877, 19.919], [11.094, 6.544, 19.649], [1.947, 2.885, 23.532], [9.665, 2.742, 18.023], [5.706, 2.84, 19.515], [5.893, 4.633, 23.169], [7.19, 9.881, 23.537], [4.292, 6.377, 18.377], [9.784, 6.39, 16.253], [4.428, 1.133, 21.77], [3.017, 2.88, 19.856], [5.893, 8.132, 23.169], [11.04, 2.731, 19.503], [8.265, 9.924, 20.009], [1.786, 1.0, 19.465], [4.424, 4.638, 21.772], [1.946, 6.383, 23.533], [9.566, 9.925, 18.454], [1.899, 1.139, 21.574], [5.895, 1.132, 23.167], [5.701, 7.688, 17.742], [8.284, 6.191, 19.706], [9.677, 1.132, 21.78], [9.659, 6.658, 18.224], [4.748, 2.884, 23.583], [4.748, 6.386, 23.588], [2.611, 5.115, 10.928], [8.328, 2.964, 19.924], [10.313, 4.169, 12.869], [7.826, 3.916, 17.594], [10.914, 0.865, 17.684], [7.14, 6.676, 15.624], [10.832, 8.378, 17.782], [0.512, 8.229, 11.574], [11.842, 5.024, 15.951], [4.604, 9.664, 16.772], [1.504, -0.12, 14.71], [10.702, 8.293, 15.178], [4.912, 3.131, 13.739], [5.743, 6.284, 19.819]]}, "run_times": ["melt and quench of 2 cells with the learned potential PET-MAD, 64 runs (158 atoms): 2,806 to 4,915 s each on 4 vCPUs (AMD EPYC, Intel Xeon).", "r²SCAN relaxation, 125 runs (158 atoms): 82 to 870 s each on 16 vCPUs (AMD EPYC, Intel Xeon).", "HSE06 single point, 4 runs (158 atoms): 416 to 994 s each on 16 vCPUs (AMD EPYC, Intel Xeon)."]}